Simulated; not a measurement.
{"formula": "FeNiP", "space_group": "P4/nmm", "property": "optical response and colour of a metal", "method": {"name": "r²SCAN", "program": "dft", "known_error": "In our tests on 21 metals, its reflectance near 633 nm missed the measured one by 4 percentage points in the median, but by 19 to 28 in copper, TiN and AuAl₂, and in an earlier test by 38 in VN."}, "notes": ["The spectrum is that of independent particles, without local fields or spin–orbit coupling. The free electrons' damping isn't calculated, but taken as 0.1 eV. The transitions between bands are smeared by 0.1 eV, and their lifetimes, which would smooth peaks and dips, are left out.", "A reflectance is a flat surface's at normal incidence, and the colour is that of its mirror reflection in daylight. They and ε are means over polarisations. The film is free-standing and has that mean ε, and the sunlight is AM1.5G. The sphere is far smaller than the wavelength, and a value for a range is a mean over photon energy.", "These are the figures of the magnetic order that is given, and can change much with that order. The plasma energy and colour can be far off if the moments are false.", "The lowest plasmon is taken as the first energy at which ε₁ rises through zero with an ε₂ under 2, or under 5 if that zero is sharp. The strongest peak of energy loss can lie far higher. Over 8 eV ε₁ often grazes zero, so the plasmon can be many eV wide, and another zero could have counted. Its energy hasn't been tested against measurement.", "The remaining notes are on the crystal's structure and ground state.", "r²SCAN puts the magnetic metals Cr, Fe and Co too low in energy beside many of their compounds, so one that has been made can seem unstable, most of all where that element is among its competing phases.", "In square sheets of Fe in tetrahedra, r²SCAN gives moments that are too large, and often a gap. Real crystals with such sheets are mostly metals, with smaller moments or, as in FeSe and LiFeAs, no magnetic order.", "r²SCAN can give a metal moments that are too large, or that the real one lacks, and can choose the wrong order."], "caution": "The crystal's structure or ground state is in some doubt; see the notes after the results.", "structure": {"origin_choice": 2, "cell": {"a": 3.437, "c": 5.771}, "sites": [["Fe", "2a", 0.75, 0.25, 0], ["Ni", "2c", 0.25, 0.25, 0.3655], ["P", "2c", 0.25, 0.25, 0.7379]], "relaxed_in": "r²SCAN", "starting_structure": "a calculated one from the Alexandria database"}, "values": {"unscreened_plasma_energy_of_free_electrons_eV": 3.0, "least_unscreened_plasma_energy_over_polarisations_eV": 2.31, "polarisation_of_plasmon_and_onset": "across c", "lowest_plasmon_eV": 20.36, "interband_onset_eV": null, "reflectance_percent": {"450 nm": 49, "550 nm": 52, "633 nm": 55, "650 nm": 55}, "permittivity_at_633_nm": {"ε1": 1.9, "ε2": 24}, "interband_ε2": {"0.5 eV": 38, "0.75 eV": 29, "1 eV": 32, "1.25 eV": 27, "1.5 eV": 26, "2 eV": 23, "3 eV": 14, "5 eV": 9.2}, "colour_CIELAB": {"L*": 77, "a*": 2, "b*": 3, "C*": 3}, "sunlight_absorbed_by_an_opaque_piece_percent": 46, "daylight_through_a_10_nm_film_percent": 23, "width_of_hyperbolic_range_eV": 0.0, "absorption_of_a_small_sphere_in_water_um2_per_um3": {"400 to 700 nm": 14, "700 to 1350 nm": 4.4}, "mean_interband_ε2_from_800_to_2500_nm": 30}, "ground_state": {"method": "r²SCAN", "program": "dft", "energy_above_hull_meV_per_atom": 101, "magnetic_order": "ferrimagnetic"}, "notes_on_the_results": {"notes": ["The free electrons' plasma energy is 3.00 eV (3.3 across c and 2.3 along c). The plasmon is given for light polarised across c, where the crystal conducts best. That polarisation's ε₁ first rises through zero at 0.67 eV, but with an ε₂ of 33 that is too damped to count as a plasmon. The lowest zero that is sharp, or has little loss, is the plasmon at 20.36 eV.", "For light polarised across c, the ε₂ of the transitions between bands is already over 1 at 0.3 eV, the lowest energy that is looked at, so no onset is given. A clear window, in which it stays under 1 just above the plasmon, is looked for only where the plasmon lies under 5 eV.", "At 633 nm, by axis, ε is 3.0 + 23i across c and −0.51 + 26i along c. Depending on the polarisation, it reflects 54% across c and 58% along c, a contrast of 5 points by the unrounded values.", "The absorption of a small sphere of it in water has no strong, clear peak between 0.5 and 5 eV, but rises to 42 μm² per μm³ by 5 eV. The sphere's plasmon needs ε₁ near −3.5 and a small ε₂.", "From 1.94 eV to 2.43 eV, ε₁ is negative for one polarisation and positive for another, and that is the widest of several such stretches. But to count as hyperbolic it has to be larger in size than ε₂ in both, and no such range is 0.05 eV wide. Within that stretch it comes nearest at 2.04 eV, where ε is 1.6 + 22i across c and −1.5 + 23i along c.", "The remaining notes are on the crystal's structure and ground state.", "The crystal lies 101 meV per atom above another structure of this formula, one built by analogy with a form of FeCoP, in space group Pnma.", "Another structure of this formula, one from the Materials Project in space group P-62m, lies 89 meV per atom below the crystal."]}, "run_times": {"this_property": ["r²SCAN single point with independent-particle optics (6 atoms, 1,568 k-points, 392-point k-mesh for the optics, 84 bands, k·p interpolation between the k-points, spin-polarised): 2.2 min on 4 vCPUs (Intel Xeon)."]}}